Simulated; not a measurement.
{"formula": "Sc3Pt2Si3", "space_group": "Cmcm", "property": "relaxed structure and formation energy", "method": {"name": "r²SCAN", "program": "dft", "known_error": "On alloys and other crystals with few anions or none in our tests, it missed measured formation enthalpies by 0.05 eV per atom and volumes by 1.5% on average. Its competing phases and elements may have used any of our builds. Put on one zero, their energies agreed within 0.13 meV per atom in nine of ten, but about one magnetic run in fifty ended in another state."}, "notes": ["A learned potential took the relaxation's first steps, and DFT finished it. No distortion of lower symmetry was looked for, except any that an order of spins or orbitals brings, so the crystal may be unstable against one.", "The values with spin–orbit coupling rest on a further run, with no atom moved. All the others leave it out.", "The hull is built from a list of measured and predicted phases of these elements, in the same method. Most of those were relaxed by a learned potential and then loosely by DFT, which in a few left the potential's cell as it was.", "In our tests the cohesive energies of 22 transition metals missed by 0.4 eV per atom on average, and a compound carries its elements' errors in proportion.", "The states at the Fermi level are averaged over about 0.1 eV.", "A label such as Sc1 counts that element's sites, in the structure's order.", "The formation energy is relative to hcp Sc (ferromagnetic in r²SCAN, unlike the real metal; the moments lower that metal by about 40 meV per Sc atom), fcc Pt and diamond Si.", "Our list of phases has no other structure of this formula, so none was compared."], "values": {"formation_energy_eV_per_atom": -1.164, "energy_above_hull_meV_per_atom": 13, "cohesive_energy_eV_per_atom": 5.85, "band_gap_eV": 0.0, "states_at_fermi_level_per_eV_per_atom": 0.3, "unenhanced_sommerfeld_coefficient_mJ_per_K2_per_mol_of_atoms": 0.72, "density_g_per_cm3": 7.4, "volume_Å3_per_atom": 17.09, "magnetic_order": "none", "formation_energy_with_spin_orbit_eV_per_atom": -1.159, "band_gap_with_spin_orbit_eV": 0.0, "states_at_fermi_level_with_spin_orbit_per_eV_per_atom": 0.32, "dimensions_of_bonding": 3, "is_polar": false, "nearest_neighbours_Å": {"Si–Si": 2.41, "Pt–Si": 2.42, "Sc–Pt": 2.83, "Sc–Si": 2.84}, "neighbours": {"Sc1": "5 Si (1 at 2.88, 2 at 2.89 and 2 at 2.91 Å), 4 Pt at 2.93 Å and 6 Sc (2 at 3.29 and 4 at 3.54 Å)", "Sc2": "4 Pt (1 at 2.83, 2 at 2.95 and 1 at 3.12 Å), 7 Si at 2.84 to 3.19 Å and 5 Sc at 3.29 to 3.68 Å", "Pt": "4 Si (2 at 2.42, 1 at 2.46 and 1 at 2.60 Å) and 6 Sc at 2.83 to 3.12 Å", "Si1": "2 Pt at 2.46 Å (108° apart) and 7 Sc (4 at 2.84, 1 at 2.88 and 2 at 2.91 Å)", "Si2": "1 Si at 2.41 Å, 3 Pt (2 at 2.42 and 1 at 2.60 Å) and 6 Sc at 2.88 to 3.19 Å"}, "shortest_distances_of_other_pairs_Å": {"Pt–Pt": 3.55}, "lowest_mixture_of_other_formulas": [{"formula": "ScPtSi", "space_group": "Pnma", "share_of_atoms": 0.562, "formation_energy_eV_per_atom": -1.272, "structure_is_from": "the Materials Project"}, {"formula": "Sc3PtSi3", "space_group": "Pnma", "share_of_atoms": 0.438, "formation_energy_eV_per_atom": -1.056, "structure_is_from": "the Materials Project"}], "energy_above_that_mixture_meV_per_atom": 13}, "structure": {"cell": {"a": 4.115, "b": 9.888, "c": 13.443}, "sites": [["Sc", "4c", 0, 0.1404, 0.25], ["Sc", "8f", 0, 0.4167, 0.1132], ["Pt", "8f", 0, 0.2971, 0.6017], ["Si", "4c", 0, 0.8489, 0.25], ["Si", "8f", 0, 0.1117, 0.0358]], "relaxed_in": "r²SCAN", "before_relaxation": {"source": "a guess, made by putting other elements into another crystal's structure, and relaxing or resizing it with learned potentials", "space_group": "Cmcm", "cell": {"a": 4.105, "b": 9.903, "c": 13.381}, "sites": [["Sc", "4c", 0, 0.142, 0.25], ["Sc", "8f", 0, 0.4191, 0.1144], ["Pt", "8f", 0, 0.2937, 0.5998], ["Si", "4c", 0, 0.8519, 0.25], ["Si", "8f", 0, 0.1131, 0.0358]]}}, "notes_on_the_results": {"notes": ["The relaxed crystal is itself among the listed phases, one built by analogy with a form of Sc₃Ni₂Si₃.", "No lower state came from starting with parallel spins."]}, "run_times": {"relaxation_and_ground_state": ["The learned potential PET-MAD, first guess at the structure, which DFT may not use (16 atoms): 13 s on 4 vCPUs (AMD EPYC).", "r²SCAN single point, 2 runs (16 atoms): 9 s (180 k-points, light settings) and 19 s (40 k-points, spin-polarised) on 4 vCPUs (AMD EPYC).", "r²SCAN single point, 3 runs (16 atoms): from 13 s to 17 s (both of those: 180 k-points, spin-polarised, light settings) on 16 vCPUs (AMD EPYC), summing to 45 s.", "r²SCAN relaxation (16 atoms, 180 k-points, 7 steps): 19 s on 16 vCPUs (AMD EPYC).", "r²SCAN single point with band energies (16 atoms, 160 k-points, bands at 169 k-points): 20 s on 16 vCPUs (AMD EPYC).", "r²SCAN single point with density of states (16 atoms, 96 k-points, 768-point k-mesh for the density of states): 13 s on 16 vCPUs (AMD EPYC).", "r²SCAN+SOC single point with density of states (16 atoms, 96 k-points, 768-point k-mesh for the density of states): 48 s on 16 vCPUs (AMD EPYC).", "Together these used 41 vCPU-minutes."]}}